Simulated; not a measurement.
{"formula": "CdInSbTe", "space_group": "R3m", "property": "surface energy and band edges", "of": {"face": "(1 0 -1 1)", "terminations": ["Te, with In at 0.49 Å beneath it as cut", "Cd, with Sb at 0.48 Å beneath it as cut"]}, "method": {"name": "r²SCAN+rVV10 on a slab, with HSE06 for the band edges that are marked so", "program": "dft", "known_error": "We haven't tested such a face's values against measurement."}, "notes": ["The surface stress is rough: in our test on one face of a metal, it went from 0.8 to 1.9 N/m with the mesh and the thickness.", "The cut breaks 5.7 Cd–Te (2.85 Å) and 2.8 In–Sb (2.81 Å) bonds per nm², for the two new faces together.", "The slab's two sides differ, so its energy and stress are their means, and any pair of numbers is in the order of the terminations.", "The slab is bare and stoichiometric. A learned potential (PET-OMat) chose its cut and starting positions, from which r²SCAN+rVV10 relaxed it, with its middle held. A reconstruction may have been missed.", "The remaining notes are on the crystal's structure and ground state.", "The ground state's two gaps alone don't show whether spin–orbit coupling has inverted the bands.", "Without spin–orbit coupling, a narrow gap in r²SCAN+rVV10 of a compound of Sb, Te, Hg or Tl can be too wide as well as too narrow.", "With spin–orbit coupling a gap in r²SCAN+rVV10 is usually too narrow, unless the bands are inverted, so it needn't be nearer the real one than the gap without."], "caution": "Some of these results are doubtful; see the notes after them.", "values": {"mean_surface_energy_J_per_m2": 0.63, "ionisation_energy_eV": null, "electron_affinity_eV": null, "mean_tensile_surface_stress_averaged_over_directions_N_per_m": 0.2, "outer_atoms_move_out_from_slab_middle_A": [{"Te": 0.23}, {"Cd": -1.05}]}, "structure": {"cell": {"a": 4.605, "c": 22.666}, "sites": [["Cd", "3a", 0, 0, 0], ["In", "3a", 0, 0, 0.4961], ["Sb", "3a", 0, 0, 0.123], ["Te", "3a", 0, 0, 0.6217]], "relaxed_in": "r²SCAN+rVV10", "starting_structure": "a calculated one, made by putting other elements into a structure from the Materials Project or the Crystallography Open Database and relaxing it with the learned potential PET-OMat", "slab": {"atoms": 24, "thickness_A": 23.6, "surface_cell": {"a": 4.6, "b": 8.01, "gamma": 106.7}}}, "ground_state": {"method": "r²SCAN+rVV10", "program": "dft", "energy_above_hull_meV_per_atom": 17, "magnetic_order": "none"}, "notes_on_the_results": {"notes": ["Once relaxed, the slab seems to have an electric field inside, which tilts its levels from one face to the other. So its levels are unreliable, and aren't given as values.", "Relaxing moves Cd atoms by up to 1.2 Å, so the values are of a face that has rearranged, and may no longer end as it was cut.", "The slab has no gap, because its faces have states of their own or charge passes between them. Moments or a larger reconstruction could open a gap and lower the energy.", "The values leave out spin–orbit coupling, which takes the crystal's gap from 0.52 to 0.29 eV, and can move both band edges. If it inverts the bands, the real face may have states that cross the gap."]}, "run_times": {"this_property": ["The learned potential PET-OMat, first guess at the structure, which DFT may not use (4 atoms): 9 s on 4 vCPUs (AMD EPYC).", "The learned potential PET-OMat, screening and relaxations of candidate slabs, 3 runs (at most 128 atoms): from 29 s (1 face) to 2.1 min (12 faces) on 16 vCPUs (Intel Xeon), summing to 3.3 min.", "r²SCAN+rVV10 relaxation in a fixed cell (28 atoms, 9 k-points, cell with vacuum, 4 steps): 48 s on 4 vCPUs (AMD EPYC 9R45).", "r²SCAN+rVV10 relaxation in a fixed cell, 5 runs (cell with vacuum): from 30 s (28 atoms, 10 k-points, 4 steps) to 1.9 min (24 atoms, 40 k-points, 4 steps) on 16 vCPUs (AMD EPYC), summing to 5.0 min.", "r²SCAN+rVV10 relaxation in a fixed cell (40 atoms, 10 k-points, cell with vacuum, 5 steps): 6 s on one H100 GPU.", "r²SCAN+rVV10 single point, 15 runs: from 15 s (16 atoms, 15 k-points, cell with vacuum) to 4.1 min (48 atoms, 42 k-points, cell with vacuum) on 16 vCPUs (AMD EPYC), summing to 17 min.", "r²SCAN+rVV10 single point, 5 runs: from 17 s (4 atoms, 315 k-points) to 1.8 min (4 atoms, 1,428 k-points) on 4 vCPUs, summing to 3.5 min.", "r²SCAN+rVV10 single point with band energies, 2 runs (40 atoms, cell with vacuum): 2.0 min (16 k-points, bands at 20 k-points) and 2.2 min (21 k-points, bands at 18 k-points) on 16 vCPUs (AMD EPYC).", "r²SCAN+rVV10 single point with band energies, 2 runs (4 atoms, bands at 1 k-point): 9 s (196 k-points) and 11 s (108 k-points) on 4 vCPUs.", "HSE06 single point (4 atoms, 108 k-points): 15 s on 16 vCPUs (AMD EPYC).", "HSE06 single point, 3 runs (cell with vacuum): from 12 min (16 atoms, 15 k-points) to 16 min (28 atoms, 8 k-points) on 16 vCPUs (AMD EPYC), summing to 41 min.", "Together these used 19 vCPU-hours and 6 s of an H100.", "These runs were for 4 cuts of its faces together."]}}